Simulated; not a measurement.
{"formula": "Ti2Cr3Si", "space_group": "P6_3/mmc", "property": "relaxed structure and formation energy", "method": {"name": "r²SCAN", "program": "dft", "known_error": "On alloys and other crystals with few anions or none in our tests, it missed measured formation enthalpies by 0.05 eV per atom and volumes by 1.5% on average. Its competing phases and elements may have used any of our builds. Put on one zero, their energies agreed within 0.13 meV per atom in nine of ten, but about one magnetic run in fifty ended in another state."}, "notes": ["A learned potential took the relaxation's first steps, and DFT finished it. No distortion of lower symmetry was looked for, except any that an order of spins or orbitals brings, so the crystal may be unstable against one.", "The hull is built from a list of measured and predicted phases of these elements, in the same method. Most of those were relaxed by a learned potential and then loosely by DFT, which in a few left the potential's cell as it was.", "In our tests the cohesive energies of 22 transition metals missed by 0.4 eV per atom on average, and a compound carries its elements' errors in proportion.", "The states at the Fermi level are averaged over about 0.1 eV.", "The formation energy is relative to ω-Ti (lower in r²SCAN than its usual form), antiferromagnetic bcc Cr and diamond Si.", "Our list of phases has no other structure of this formula, so none was compared.", "The relaxed crystal is itself among the listed phases, one from the Materials Project.", "r²SCAN puts the magnetic metals Cr, Fe and Co too low in energy beside many of their compounds, so one that has been made can seem unstable, most of all where that element is among its competing phases. In our tests, the formation energies of CoSb, Co₂P, Zr₂Co, HfCo₂, FeGe, FeSi and Cr₃Si lay about 0.1 to 0.2 eV per atom above measured ones, but those of Pt's alloys with Cr or Fe (CrPt₃, FePt, FePt₃ and Fe₃Pt) lay about as far below."], "values": {"formation_energy_eV_per_atom": -0.217, "energy_above_hull_meV_per_atom": 140, "cohesive_energy_eV_per_atom": 4.3, "band_gap_eV": 0.0, "states_at_fermi_level_per_eV_per_atom": 0.89, "unenhanced_sommerfeld_coefficient_mJ_per_K2_per_mol_of_atoms": 2.09, "density_g_per_cm3": 5.86, "volume_Å3_per_atom": 13.21, "magnetic_order": "none", "dimensions_of_bonding": 3, "is_polar": false, "nearest_neighbours_Å": {"Cr–Cr": 2.3, "Cr–Si": 2.47, "Ti–Si": 2.8}, "neighbours": {"Ti": "3 Si at 2.80 Å, 9 Cr (6 at 2.82 and 3 at 2.84 Å) and 4 Ti (3 at 2.93 and 1 at 3.01 Å)", "Cr": "4 Cr (2 at 2.30 and 2 at 2.48 Å), 2 Si at 2.47 Å and 6 Ti (4 at 2.82 and 2 at 2.84 Å) [icosahedron]", "Si": "6 Cr at 2.47 Å and 6 Ti at 2.80 Å [icosahedron]"}, "lowest_mixture_of_other_formulas": [{"formula": "Ti2Si", "space_group": "I4/mcm", "share_of_atoms": 0.5, "formation_energy_eV_per_atom": -0.714, "structure_is_by_analogy": true}, {"formula": "Cr", "share_of_atoms": 0.5}], "energy_above_that_mixture_meV_per_atom": 140}, "structure": {"cell": {"a": 4.772, "c": 8.036}, "sites": [["Ti", "4f", "1/3", "2/3", 0.0626], ["Cr", "6h", 0.827, 0.654, 0.25], ["Si", "2a", 0, 0, 0]], "relaxed_in": "r²SCAN", "before_relaxation": {"source": "a calculated one from the Materials Project", "space_group": "P6_3/mmc", "cell": {"a": 4.799, "c": 8.051}, "sites": [["Ti", "4f", "1/3", "2/3", 0.0624], ["Cr", "6h", 0.8272, 0.6544, 0.25], ["Si", "2a", 0, 0, 0]]}}, "notes_on_the_results": {"notes": ["No lower state came from starting with parallel or opposed spins."]}, "run_times": {"relaxation_and_ground_state": ["r²SCAN single point, 8 runs (12 atoms): from 6 s (320 k-points, light settings) to 25 s (320 k-points, spin-polarised, light settings) on 4 vCPUs, summing to 1.8 min.", "r²SCAN single point, 6 runs (spin-polarised, light settings): from 10 s (12 atoms, 320 k-points) to 30 s (24 atoms, 160 k-points) on 16 vCPUs (AMD EPYC), summing to 1.9 min.", "r²SCAN single point (24 atoms, 160 k-points, spin-polarised, light settings): 3 s on one H100 GPU.", "r²SCAN relaxation (12 atoms, 320 k-points, 5 steps): 7 s on 16 vCPUs (AMD EPYC).", "r²SCAN single point, 2 runs (12 atoms, 320 k-points, spin-polarised, light settings): 19 to 27 s each on 4 vCPUs (AMD EPYC).", "r²SCAN single point, 3 runs (spin-polarised, light settings): from 12 s (12 atoms, 320 k-points) to 43 s (24 atoms, 160 k-points) on 16 vCPUs (AMD EPYC), summing to 71 s.", "r²SCAN relaxation, 5 runs: from 10 s (12 atoms, 256 k-points, 6 steps) to 66 s (12 atoms, 320 k-points, spin-polarised, 9 steps) on 16 vCPUs (AMD EPYC), summing to 3.3 min.", "r²SCAN single point with band energies (12 atoms, 320 k-points, bands at 128 k-points): 23 s on 4 vCPUs (Intel Xeon 6975P-C).", "Together these used 1.9 vCPU-hours and 3 s of an H100."]}}